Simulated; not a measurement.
{"step": "Ni(dmap)* → Ni* + dmap*", "abbreviations": {"dmap": "1-dimethylamino-2-propoxide, C5H12NO"}, "face": "NiAl(110)", "about": "Part of a network of reactions for the thermal atomic layer deposition of NiAl on itself. The slab was cut from the crystal at rev-vdW-DF2's lattice (a = 2.881 Å), and is 6.2 Å thick, with its lowest 50% of atoms held and Al and Ni outermost. In rev-vdW-DF2 it had the lowest surface energy of 8 endings of 5 low-index faces that aren't polar, each in its smallest cell, at chemical potentials midway between those of the film's equilibria with its two neighbouring solids. In rev-vdW-DF2's tests of this slab with Cl, CO and an adatom, a finer k-mesh than the energies' moved an energy of adsorption by up to 0.02 eV (1.2%), a wider cell (where the site was the same) by 0.01 eV (1.1%), and more held layers by 0.04 eV (2.9%), where the percentages are of those energies' mean size.", "method": "Plane-wave PAW DFT in our DFT code. rev-vdW-DF2 made the structures and vibrations, from starts that learned potentials proposed, and r²SCAN+rVV10, optB88-vdW and RPBE are single points on those structures. optB88-vdW is close kin to rev-vdW-DF2, so their agreement shows little, and RPBE has no dispersion, so it binds large fragments too weakly. A star marks what is adsorbed. Each fragment is alone in its cell on a clean face, where a film that grows is crowded and rough. Energies are electronic, with no zero-point energy unless they say so. The slab is Al32Ni32, with its lowest 32 atoms held, in a cell of 0.94 nm² by 25 Å, with a dipole correction. Its k-mesh is 2×2 shifted for structures and 3×3 for energies, which are extrapolated from a Gaussian smearing of 0.2 eV. Each energy had a search for lower electronic states. rev-vdW-DF2's also tested for a magnet, and the other methods have spin only where it found one. Wavenumbers are with the slab held still, so by the reduced mass the stretch of a bond to one of its atoms is too low, by up to about half where that atom is much the lighter. Reactants and products are each at their lowest found, and apart, from runs that aren't among those timed here. Atoms count as bonded within 1.22 times the sum of their covalent radii plus 0.1 Å, and hollows of different stacking aren't told apart.", "search": "The learned potential PET-MAD began 64 scans, and refined the lowest, which it also tried at 24 other places. Another learned potential climbed from 32 copies of the lowest tops. DFT tried 4 of the lowest paths, and a lower one may exist. Moves between sites and conformers are taken to be faster than the step. One calculator jumped between all these structures, which is the likely cause of any warning on its trajectory's energy.", "known_errors": ["Against 15 barriers of small molecules on Ru, Rh, Ir and NiAl, derived from measurements (three are those of functionals that match molecular beams, one of them RPBE), the mean absolute error was 0.41 eV (46% of the mean size) in rev-vdW-DF2, 0.50 (55%) in r²SCAN+rVV10, 0.35 (39%) in optB88-vdW and 0.16 (18%) in RPBE. On average rev-vdW-DF2 put the 7 from the gas 0.56 eV (77%) too low, the 5 splittings on the surface 0.29 eV (31%) too low and the 3 recombinations 0.28 eV (22%) too high. In rev-vdW-DF2, 29 differences between them of over 0.2 eV (0.87 on average) were 58% off, and 86% had the right sign. So rev-vdW-DF2 missed our pass mark (0.2 eV and 25%, with differences under 50% off and 85% right in sign). RPBE met it. Trends between faces are barely tested. No measured case had a halogen, a precursor or a large ligand, or was on Mo or a silicide.", "In all 26 whole reactions that were checked against tabulated enthalpies (of metal halides, carbonyls and RuO₄), all four methods put the way from the gaseous precursor to the film too far uphill, by a mean 1.6 to 1.9 eV a molecule (47% to 57% of the mean size). Their spread doesn't show this error, and how it's shared among the steps is unknown.", "A random 162 steps were searched again on PET-MAD alone, about three times as hard and from another seed. In rev-vdW-DF2 its top was over 0.1 eV lower (about 14% of a typical barrier) in 24, and that much higher in 11. Only 10 of the lower ones were converged saddles that lead to the products, and those were at most 0.5 eV lower.", "As a test of the program alone, VASP made r²SCAN+rVV10 single points on the same structures for 1099 steps of smaller fragments without spin. Its barriers differed from our DFT code's by a mean 0.004 eV (0.6% of their mean size), and by at most 0.03."], "outcome": "The top is a saddle that was converged on DFT's forces, with a negative curvature along its mode. DFT relaxations from its two sides gave the structures before and after it. Those could stop at 0.05 eV/Å, so either may be a shelf and no true minimum.", "top_above_the_reactants_eV": {"rev-vdW-DF2": 0.83, "r²SCAN+rVV10": 0.94, "optB88-vdW": 0.81, "RPBE": 0.94, "range": "0.13 eV, 15% of their mean size (0.13 eV without RPBE)"}, "reaction_energy_eV": {"rev-vdW-DF2": 0.48, "r²SCAN+rVV10": 0.64, "optB88-vdW": 0.46, "RPBE": 0.75, "range": "0.29 eV, 50% of their mean size (0.18 eV without RPBE)", "signs": "agree"}, "rates": {"about": "By transition-state theory, at kT/h over the highest in free energy of the top and the two sides, with no tunnelling, diffusion or count of equivalent paths. Where two fragments meet, a constant is per site, and is to be multiplied by both coverages. The adsorbate's atoms vibrate harmonically on a rigid slab, with imaginary modes and those under 50 cm⁻¹ raised to that, which understates the entropy of what is loosely bound.", "°C": [200, 300, 400], "forward": {"rev-vdW-DF2_zero_point_change_to_the_top_eV": -0.07, "rev-vdW-DF2_prefactor_over_the_top_at_300_°C_per_s": "1.1e+13", "log10_rate_constant_per_s": {"rev-vdW-DF2": [4.9, 6.4, 7.4], "r²SCAN+rVV10": [3.7, 5.4, 6.6], "optB88-vdW": [5.1, 6.5, 7.5], "RPBE": [3.7, 5.4, 6.6], "range": [1.4, 1.1, 0.9], "range_without_RPBE": [1.4, 1.1, 0.9]}}, "backward": {"rev-vdW-DF2_zero_point_change_to_the_top_eV": -0.07, "rev-vdW-DF2_prefactor_over_the_top_at_300_°C_per_s": "1.3e+13", "log10_rate_constant_per_s": {"rev-vdW-DF2": [10.1, 10.7, 11.1], "r²SCAN+rVV10": [10.6, 11.0, 11.4], "optB88-vdW": [10.0, 10.6, 11.0], "RPBE": [11.8, 12.0, 12.2], "range": [1.8, 1.4, 1.2], "range_without_RPBE": [0.6, 0.4, 0.4]}}}, "in_rev-vdW-DF2": {"apart": {"Ni(dmap)*": "Ni to 2 Al and 2 Ni; O to 1 Al", "Ni*": "Ni to 2 Al and 2 Ni", "dmap*": "O to 2 Al and 1 Ni; N to 1 Al"}, "along_the_path": {"before": {"eV_against_the_top_on_the_structures_mesh": -0.47, "parting_Ni1–N12_Å": 1.99, "bonded": "Ni to 2 Al and 2 Ni; O to 1 Al"}, "top": {"eV_against_the_top_on_the_structures_mesh": 0.0, "parting_Ni1–N12_Å": 2.71, "bonded": "Ni to 2 Al and 2 Ni; O to 2 Al"}, "after": {"eV_against_the_top_on_the_structures_mesh": -0.3, "parting_Ni1–N12_Å": 3.86, "bonded": "Ni to 2 Al and 2 Ni; O to 2 Al; N to 1 Al"}}, "at_the_top": {"bonds_to_the_slab_Å": {"Ni1–Ni(s)": [2.29, 2.38], "Ni1–Al(s)": [2.4, 2.52], "O8–Al(s)": [1.92, 1.98]}, "own_bonds_Å": {"C2–C6": 1.52, "C6–O8": 1.45, "C6–C9": 1.53, "C9–N12": 1.47, "N12–C13": 1.46, "N12–C17": 1.46}, "bader_charge_e": -1.43, "bader_charges_e": {"Ni1": -0.53, "C2": 0.01, "C6": 0.47, "O8": -1.4, "C9": 0.33, "N12": -0.96, "C13": 0.28, "C17": 0.31}, "work_function_eV": {"clean": 4.89, "with_it": 3.37}, "d_band_centre_of_the_bonded_atoms_when_clean_eV": -1.53, "largest_move_of_a_slab_atom_Å": 0.24, "wavenumbers_cm-1": "76i 46 56 84 108 113 126 128 163 189 196 221 258 260 276 345 383 395 464 500 542 815 830 902 917 1015 1021 1041 1062 1076 1117 1132 1186 1240 1264 1298 1309 1353 1362 1378 1400 1403 1421 1431 1435 1441 1443 1450 2761 2799 2807 2833 2907 2932 2932 2950 2981 3005 3011 3016", "structure_Å": "Ni1 0.00 0.00 1.46; C2 1.97 5.35 3.40; H3 1.91 5.43 4.50; H4 1.88 6.36 2.98; H5 2.96 4.94 3.12; C6 0.85 4.46 2.88; H7 -0.12 4.91 3.13; O8 0.93 4.39 1.43; C9 0.97 3.06 3.48; H10 1.92 2.61 3.14; H11 1.03 3.18 4.59; N12 -0.11 2.12 3.15; C13 0.16 0.82 3.75; H14 -0.61 0.08 3.43; H15 1.17 0.47 3.45; H16 0.13 0.84 4.86; C17 -1.44 2.60 3.54; H18 -1.72 3.49 2.97; H19 -2.18 1.82 3.30; H20 -1.49 2.82 4.63; Al(s) -1.64 0.97 0.00; Al(s) 1.61 -1.32 0.05; Ni(s) 0.99 1.16 -0.24; Ni(s) -0.93 -1.51 -0.12; Al(s) 0.00 3.36 0.11; Al(s) 1.64 5.67 0.10"}}, "run_times": ["a search for a fragment's poses with the learned potential PET-MAD (84 atoms): 597 s on 16 vCPUs (AMD EPYC).", "a search for a step's saddles with the learned potential PET-MAD (84 atoms): 3,848 s on 16 vCPUs (AMD EPYC).", "rev-vdW-DF2 search for a saddle and its ends in our DFT code, with the learned potential PET-MAD choosing the steps, 2 runs (84 atoms): 778 to 1,775 s each on 16 vCPUs (AMD EPYC).", "rev-vdW-DF2 relaxation of a slab in our DFT code (64 atoms): 23 s on 16 vCPUs (AMD EPYC).", "rev-vdW-DF2 single point on a slab in our DFT code, with a search for lower electronic states, 3 runs (64 to 84 atoms): 12 to 268 s each on 16 vCPUs (AMD EPYC).", "r²SCAN+rVV10 single point on a slab in our DFT code, with a search for lower electronic states, 2 runs (64 to 84 atoms): 68 to 166 s each on 16 vCPUs (AMD EPYC).", "optB88-vdW single point on a slab in our DFT code, with a search for lower electronic states, 2 runs (64 to 84 atoms): 25 to 49 s each on 16 vCPUs (AMD EPYC).", "RPBE single point on a slab in our DFT code, with a search for lower electronic states, 2 runs (64 to 84 atoms): 17 to 40 s each on 16 vCPUs (AMD EPYC).", "searches for saddles and their ends with a learned potential, and not DFT (84 atoms): 20 s on one shared H100.", "rev-vdW-DF2 force constants of an adsorbate by finite differences in our DFT code, 4 runs (84 atoms): 387 to 454 s each on 16 vCPUs (AMD EPYC)."]}